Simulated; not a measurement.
{"material": "amorphous W₇₀Pd₁₈Co₁₂", "nominal_atomic_percent": {"Co": 12.0, "Pd": 18.0, "W": 70.0}, "how_its_cells_were_made": "The learned potential PET-OMat-S 1.0 cooled 6 melts of about 100 atoms (starting temperature 2600 to 3000 K) at 22 to 190 K/ps, with its pressure corrected to DFT's, to 45% of their starting temperature, and then to 300 K in a few ps. VASP, in r²SCAN at one k-point, with collinear spin from a ferromagnetic start, then relaxed each glass's atoms and volume at 0 K. So fast a quench leaves more disorder than a real glass has, and the composition may really crystallise or unmix.", "cell": "Number 4 of 5. One cell's values scatter about the glass's.", "atoms_in_the_cell": {"Co": 12, "Pd": 18, "W": 70}, "structure": {"method": "A learned potential's quench, relaxed in r²SCAN by VASP.", "cubic_cell_side_angstrom": 11.562, "positions_angstrom": {"Co": [[4.52, 0.44, 10.88], [2.4, 3.16, 5.35], [6.62, 2.18, 2.9], [8.49, 10.65, 0.31], [7.28, 7.93, 10.76], [3.52, 6.38, 7.82], [8.32, 7.12, 6.52], [6.95, 5.35, 5.67], [9.56, 6.98, 2.47], [3.32, 3.98, 7.65], [7.88, 4.37, 9.59], [10.27, 4.73, 9.13]], "Pd": [[3.75, 9.12, 7.18], [5.71, 3.01, 10.73], [2.06, 1.85, 3.06], [9.07, 9.93, 2.81], [10.98, 0.46, 7.86], [2.36, 0.21, 0.99], [7.93, 0.38, 4.23], [3.16, 7.15, 5.38], [9.83, 8.51, 0.36], [6.3, 1.01, 8.52], [6.29, 6.24, 7.99], [0.66, 1.17, 5.42], [1.08, 4.24, 2.19], [5.83, 11.08, 6.21], [4.51, 1.82, 1.48], [11.4, 3.5, 4.35], [9.44, 5.38, 4.69], [8.81, 2.97, 3.63]], "W": [[4.47, 2.0, 6.58], [6.39, 4.66, 3.54], [2.17, 7.16, 10.31], [7.53, 3.69, 1.08], [2.95, 11.56, 5.72], [6.27, 5.69, 10.7], [1.62, 0.44, 10.09], [10.22, 9.06, 7.45], [9.54, 3.17, 11.06], [4.85, 4.6, 1.25], [8.09, 9.49, 5.6], [4.91, 0.48, 3.86], [1.3, 4.96, 8.71], [1.47, 7.8, 7.85], [3.63, 2.34, 9.42], [1.44, 10.51, 7.62], [7.57, 7.29, 4.0], [10.8, 0.87, 3.25], [10.87, 6.36, 6.97], [11.14, 7.14, 9.79], [6.11, 10.17, 10.52], [7.0, 8.91, 1.42], [4.39, 2.98, 3.86], [2.71, 5.94, 1.03], [1.91, 1.89, 7.57], [10.15, 0.52, 10.4], [0.49, 6.37, 3.95], [1.1, 8.94, 5.41], [1.55, 9.08, 0.58], [5.8, 7.86, 5.85], [1.59, 10.78, 3.4], [3.15, 5.21, 3.57], [8.93, 1.25, 1.49], [4.73, 7.66, 0.39], [8.64, 4.45, 7.15], [6.84, 2.48, 5.68], [11.25, 3.44, 7.03], [10.0, 4.63, 2.0], [0.16, 2.57, 9.58], [0.17, 6.74, 1.14], [4.3, 9.98, 1.68], [9.55, 1.84, 5.85], [4.98, 7.22, 3.04], [9.22, 5.85, 11.39], [3.81, 5.11, 9.97], [8.95, 2.22, 8.52], [10.12, 7.94, 4.81], [0.11, 2.06, 0.82], [7.22, 6.32, 1.46], [0.41, 4.72, 11.19], [3.81, 9.49, 4.49], [3.98, 11.45, 8.34], [4.8, 7.92, 9.36], [8.72, 6.89, 8.92], [11.46, 8.88, 2.71], [5.98, 3.68, 8.0], [10.54, 10.69, 5.29], [1.59, 5.26, 6.13], [2.58, 3.02, 0.19], [7.56, 1.15, 10.75], [11.1, 10.99, 1.0], [2.48, 7.98, 2.78], [3.21, 9.82, 10.22], [9.05, 9.71, 9.64], [4.65, 4.9, 5.88], [6.48, 11.55, 1.55], [8.37, 11.45, 7.25], [6.98, 9.2, 8.13], [6.26, 9.82, 3.72], [0.27, 9.71, 9.88]]}}, "density": {"method": "The volume that VASP's r²SCAN gave after the learned potential's quench.", "known_error": "Against 31 measured amorphous metals it was 3% high on average, and its root-mean-square error in a change was 9%.", "g_per_cm3": 16.6}}